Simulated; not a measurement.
{"formula": "NaOsF6", "space_group": "Fm-3m", "property": "magnetic ordering temperature, exchange couplings and magnons", "method": {"name": "r²SCAN fit to collinear orders' energies, with a classical Monte Carlo", "program": "The DFT code and UppASD 6.0.2", "known_error": "On insulators in our tests, it came within a quarter of the measured ordering temperature for 8 of 17, and was mostly too high."}, "notes": ["These values belong to the calculated collinear order, which may well not be the real one, and another order would have others.", "The couplings are from the energies of collinear orders, with the relaxed crystal held. 10 runs were made, in cells of up to 32 atoms. The k-meshes have 16 to 36 points.", "The Curie–Weiss temperature is much rougher than an ordering temperature, and can have the wrong sign where couplings compete.", "A coupling's neighbours are the number of such pairs that an atom of its first site has, on average.", "With the same couplings, quantum spins S would have mean-field and Curie–Weiss temperatures (S + 1)/S times as large as these classical ones.", "The values leave out spin–orbit coupling.", "The remaining notes are on the crystal's structure and ground state.", "With spin–orbit coupling a gap in r²SCAN is usually too narrow, so it needn't be nearer the real one than the gap without.", "The magnetic orders were compared without spin–orbit coupling, which is strong on Os, and can change which is lowest.", "r²SCAN can choose the wrong magnetic order, or give one to a crystal that really has none."], "caution": "Some of these results are doubtful; see the notes after them.", "structure": {"cell": {"a": 8.307}, "sites": [["Na", "4a", 0, 0, 0], ["Os", "4b", 0.5, 0.5, 0.5], ["F", "24e", 0.273, 0, 0]], "relaxed_in": "r²SCAN", "starting_structure": "a calculated one, made by putting other elements into a structure from the Materials Project or the Crystallography Open Database and relaxing it with the learned potential PET-OMat"}, "values": {"neel_temperature_K": 1.2, "mean_field_temperature_K": 3.8, "curie_weiss_temperature_K": -11, "model_keeps_the_order": null, "magnon_bandwidth_meV": null, "mean_spins_with_what_they_induce_μB": {"Os": 3.0}, "chief_couplings": [{"pair": "Os–Os", "distance_Å": 5.87, "neighbours": 12, "spins": "67% opposed", "J_meV": -0.24}, {"pair": "Os–Os", "distance_Å": 8.31, "neighbours": 6, "spins": "parallel", "J_meV": 0.0}]}, "ground_state": {"method": "r²SCAN", "program": "dft", "energy_above_hull_meV_per_atom": 7, "magnetic_order": "antiferromagnetic"}, "notes_on_the_results": {"notes": ["They are fitted to E = −Σ J e·e over pairs of unit vectors, so a positive J favours parallel spins. There are 2 couplings, out to 8.3 Å, which take in those of longer bonds. The fit misses the energies by 0.00 meV per spin, where those energies span 2.0 meV per spin.", "All of one atom's couplings add up to: Os +0.98 meV. In such a sum each counts as positive where it favours this order. In the model, parallel spins lie 2.0 meV per spin above this order, with the structure held.", "Cooled in UppASD, the model ends in another collinear order, under 0.01 meV per spin below this order. That gain is 0.3% of the cooled state's energy. In that state the Os–Os pairs at 5.87 Å that are opposed in this order have a mean cosine of −0.50, and the Os–Os pairs at 5.87 Å that are parallel in this order have a mean cosine of 0.00. The gain is under twice what the fit misses its own energies by, so it doesn't show which state is really lower.", "In a classical Monte Carlo (UppASD) the cooled state orders at 1.2 K, against 3.8 K in mean field. That state isn't the collinear order that was calculated, but is nearly level with it and has no net moment either, so its temperatures are taken for the crystal's. In one direction its order has next to no stiffness, since its layers or chains are hardly coupled or since couplings cancel, and a lone layer or chain of such spins never quite orders. So the Monte Carlo's figure is only an estimate: the temperature at which the order spreads across the finite sample that was simulated, or across one of its layers. Whether and where the real crystal orders would depend on its anisotropy and on quantum fluctuations, which are left out. Couplings that oppose this order cancel 50% of those that favour it. The Monte Carlo's figure is sensitive to errors in that share.", "The remaining notes are on the crystal's structure and ground state.", "The crystal lies 7 meV per atom above another structure of this formula, one built by analogy with a form of LiOsF₆, in space group R-3.", "Without a U, the gap in r²SCAN of a compound with moments on an open d shell can be several times too narrow."]}, "run_times": {"this_property": ["r²SCAN single point, 8 runs (spin-polarised): from 13 s (16 atoms, 32 k-points) to 53 s (32 atoms, 16 k-points) on 4 vCPUs (Intel Xeon), summing to 3.2 min.", "r²SCAN single point, 2 runs (32 atoms, 16 k-points, spin-polarised): 12 s each on 16 vCPUs (Intel Xeon).", "UppASD, classical Heisenberg Monte Carlo temperature scan with the model's ground state and spin waves (2 spins and 18 couplings per cell, supercells of some thousands of spins): 40 s on 16 vCPUs (AMD EPYC).", "Together these used 30 vCPU-minutes."]}}